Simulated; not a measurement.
{"material": "Ba₀.₅Sr₀.₅TiO₃/SrHf₀.₅Sn₀.₅O₃ on LaScO₃(001)", "family": "junctions of perovskite oxides", "design": {"substrate": "LaScO3", "face": "001", "first": "Ba0.5Sr0.5TiO3", "second": "SrHf0.5Sn0.5O3"}, "junction": "Ba₀.₅Sr₀.₅TiO₃/SrHf₀.₅Sn₀.₅O₃ on LaScO₃(001)", "structure": "perovskite", "substrate": "LaScO₃", "face": "(001)", "method": {"program": "dft", "version": "0.2.0 for most permittivities and relaxations of superlattices", "settings": "PAW at 520 eV. Each layer is relaxed in r²SCAN as a strained bulk crystal. Its band edges are those of a dielectric-dependent hybrid, which is PBE0 with its share of exact exchange set once to the inverse of the layer's electronic permittivity in r²SCAN. r²SCAN adds the shifts from a finer k-mesh and from spin–orbit coupling. The potentials at the atoms of an r²SCAN superlattice line up the two layers, whose middles are held while the interfaces relax, and the barriers are the mean of its two interfaces'."}, "check_against_measurements": {"summary": "The barrier for holes was compared with five measured junctions (Schafranek et al., 2011; Treske et al., 2015; Baniecki et al., 2017; Kim et al., 2019; Hoffmann et al., 2026), which are too few for a verdict. Two of the five are photoemission values that their authors think 0.3 and 0.4 eV too small, and two more junctions were left out since laboratories disagree. Its mean error was 0.58 eV in a value, more than the measured values' mean size of 0.34 eV, and 0.43 eV in a change between two junctions, which beats predicting no change (0.73 eV) only through one of the five. Two barriers calculated as 1.1 eV were measured as 0.16 and 0.30 eV, and one calculated as −0.54 eV as 0.15 eV. HSE06, which hadn't been chosen beforehand, did better on the same five, with 0.37 eV in a value and 0.16 eV in a change. The barrier for electrons did worse than predicting no change, with a mean error of 1.2 eV on six junctions, whose values were derived from valence offsets and gaps, or from tunnelling fits that their authors call underestimates (Kim et al., 2017 and 2019; Cho et al., 2021). Alloys and the gaps are unchecked.", "properties": {"barrier for holes": {"bar": "missed, with too few cases, an error in a change of 0.43 eV, against a bar of 0.35 and 0.73 for predicting no change, and an error in a value of 0.58 eV, against a bar of 0.17", "least_change_taken_as_resolved": "0.75 eV"}}, "failed": {"barrier for electrons": "an error in a change of 0.83 eV, against a bar of 0.13 and 0.27 for predicting no change"}}, "warnings": "An alloy is one small ordered cell, the interfaces are undoped, and the atoms don't vibrate. Whether a layer could be grown, or would relax its strain, separate or take another structure, is untested. Each bulk layer keeps a centre of inversion, so a ferroelectric is calculated unpolarised. The superlattice's free planes can polarise. In five junctions with a titanate, barring their moves in the plane changed the r²SCAN line-up by up to 0.05 eV. Relaxed in the DFT code's r²SCAN, eleven alloys' lattice constants lay from 0.1% below to 0.8% above the interpolated ones, so an alloy's strains can be out by that much. Two B cations in equal amounts are in rock-salt order, whose gap may be far from a random alloy's. The layers share an AO plane at one interface and a BO₂ plane at the other, and the barriers are the mean of the two. Those planes leave no charge even where the cations' valences differ, so any electron gas is left out.", "definitions": "The barrier for electrons is the second layer's conduction edge less the first's, and that for holes is the first's valence edge less the second's. Of the four methods, the last is the result, and the only one that the check against measurements speaks of. The substrate only sets the lattice in the plane. Strain is positive under tension, against a lattice that in an alloy is interpolated linearly between calculated ones.", "barriers_from_the_first_layer_into_the_second_eV": {"r²SCAN": {"electrons": 2.46, "holes": 0.527}, "HSE06": {"electrons": 2.291, "holes": 0.595}, "dielectric-dependent hybrid": {"electrons": 2.563, "holes": 1.094}, "that hybrid with spin–orbit coupling": {"electrons": 2.569, "holes": 1.099}}, "calculated_alignment": "straddling (type I)", "layers": [{"material": "Ba₀.₅Sr₀.₅TiO₃", "is_an_ordered_model_of_an_alloy": true, "strains_along_the_cell_vectors_in_the_plane_percent": [2.63, 2.63], "principal_strains_in_the_plane_percent": [2.63, 2.63], "strain_along_the_growth_percent": -1.63, "mean_bonds_A": {"Ti–O": 1.999}, "mean_B_O_B_angles_degrees": {"in the plane": 178.2, "across the plane": 179.8}, "electronic_permittivity_r2scan": 5.9, "share_of_exact_exchange": 0.169, "orbitals_of_the_edges_r2scan": {"valence": {"O 2p": 0.998}, "conduction": {"Ti 3d": 0.999}}, "gap_eV": {"r²SCAN": 2.057, "HSE06": 3.125, "dielectric-dependent hybrid": 3.135, "that hybrid with spin–orbit coupling": 3.129}, "structure_before_relaxing_A": {"symbols": ["O", "O", "O", "O", "O", "O", "O", "O", "O", "O", "O", "O", "Ti", "Ti", "Ti", "Ti", "Ba", "Sr", "Ba", "Sr"], "cell": [[5.733, 0.0, 0.0], [0.0, 5.733, 0.0], [0.0, 0.0, 7.777831]], "positions": [[1.289925, 1.576575, -0.194441], [4.156425, 1.289925, 0.194441], [1.576575, 4.443075, -0.194441], [4.443075, 4.156425, 0.194441], [0.286657, 0.0, 1.944458], [2.579843, 2.8665, 1.944458], [1.289925, 1.576575, 4.083356], [4.156425, 1.289925, 3.694475], [1.576575, 4.443075, 4.083356], [4.443075, 4.156425, 3.694475], [-0.286657, 0.0, 5.833373], [3.153157, 2.8665, 5.833373], [0.0, 0.0, 0.0], [2.8665, 2.8665, 0.0], [0.0, 0.0, 3.888915], [2.8665, 2.8665, 3.888915], [2.8665, 0.0, 1.944458], [0.0, 2.8665, 1.944458], [2.8665, 0.0, 5.833373], [0.0, 2.8665, 5.833373]]}, "structure_after_relaxing_A": {"symbols": ["O", "O", "O", "O", "O", "O", "O", "O", "O", "O", "O", "O", "Ti", "Ti", "Ti", "Ti", "Ba", "Sr", "Ba", "Sr"], "cell": [[5.733, 0.0, 0.0], [0.0, 5.733, 0.0], [0.0, 0.0, 7.771045]], "positions": [[1.410404, 1.456095, 7.76959], [4.323067, 1.456529, 0.00194], [1.409933, 4.276471, 7.769106], [4.322596, 4.276905, 0.001456], [0.00239, -6e-05, 1.942761], [2.863682, 2.86683, 1.942761], [1.410404, 1.456095, 3.886979], [4.323067, 1.456529, 3.883583], [1.409933, 4.276471, 3.887462], [4.322596, 4.276905, 3.884067], [5.73061, 6e-05, 5.828284], [2.869318, 2.86617, 5.828284], [0.0, 0.0, 0.0], [2.8665, 2.8665, 0.0], [0.0, 0.0, 3.885523], [2.8665, 2.8665, 3.885523], [2.866439, -4e-05, 1.942761], [0.000889, 2.867029, 1.942761], [2.866561, 4e-05, 5.828284], [-0.000889, 2.865971, 5.828284]]}}, {"material": "SrHf₀.₅Sn₀.₅O₃", "is_an_ordered_model_of_an_alloy": true, "strains_along_the_cell_vectors_in_the_plane_percent": [-0.31, -0.31], "principal_strains_in_the_plane_percent": [-0.31, -0.31], "strain_along_the_growth_percent": 0.14, "mean_bonds_A": {"Hf–O": 2.071, "Sn–O": 2.058}, "mean_B_O_B_angles_degrees": {"in the plane": 158.9, "across the plane": 159.1}, "electronic_permittivity_r2scan": 3.93, "share_of_exact_exchange": 0.254, "orbitals_of_the_edges_r2scan": {"valence": {"O 2p": 0.988}, "conduction": {"O 2s": 0.29, "O 2p": 0.115, "Hf 5s": 0.006, "Hf 6s": 0.101, "Sn 5s": 0.211, "Sr 4s": 0.015, "Sr 5s": 0.261}}, "gap_eV": {"r²SCAN": 5.044, "HSE06": 6.011, "dielectric-dependent hybrid": 6.793, "that hybrid with spin–orbit coupling": 6.797}, "structure_before_relaxing_A": {"symbols": ["O", "O", "O", "O", "O", "O", "O", "O", "O", "O", "O", "O", "Hf", "Sn", "Sn", "Hf", "Sr", "Sr", "Sr", "Sr"], "cell": [[5.733, 0.0, 0.0], [0.0, 5.733, 0.0], [0.0, 0.0, 8.149313]], "positions": [[1.289925, 1.576575, -0.203711], [4.156425, 1.289925, 0.203711], [1.576575, 4.443075, -0.203711], [4.443075, 4.156425, 0.203711], [0.28668, 0.0, 2.037328], [2.57982, 2.8665, 2.037328], [1.289925, 1.576575, 4.278368], [4.156425, 1.289925, 3.870945], [1.576575, 4.443075, 4.278368], [4.443075, 4.156425, 3.870945], [-0.28668, 0.0, 6.111985], [3.15318, 2.8665, 6.111985], [0.0, 0.0, 0.0], [2.8665, 2.8665, 0.0], [0.0, 0.0, 4.074657], [2.8665, 2.8665, 4.074657], [2.8665, 0.0, 2.037328], [0.0, 2.8665, 2.037328], [2.8665, 0.0, 6.111985], [0.0, 2.8665, 6.111985]]}, "structure_after_relaxing_A": {"symbols": ["O", "O", "O", "O", "O", "O", "O", "O", "O", "O", "O", "O", "Hf", "Sn", "Sn", "Hf", "Sr", "Sr", "Sr", "Sr"], "cell": [[5.733, 0.0, 0.0], [0.0, 5.733, 0.0], [-0.004141, 0.0, 8.14524]], "positions": [[1.253388, 1.618876, 7.866492], [4.11175, 1.255698, 0.274475], [1.617109, 4.477302, 7.870765], [4.47547, 4.114124, 0.278748], [0.368639, 0.070468, 2.041839], [2.495791, 2.936968, 2.030781], [1.243179, 1.610802, 4.347095], [4.121959, 1.247624, 3.793872], [1.6069, 4.485376, 4.351368], [4.48568, 4.122198, 3.798145], [5.36022, -0.070468, 6.103401], [3.233068, 2.796032, 6.114459], [-0.0, -0.0, -0.0], [2.8665, 2.8665, 0.0], [-0.002071, -0.0, 4.07262], [2.864429, 2.8665, 4.07262], [2.894061, -0.137451, 2.033125], [-0.029632, 2.729049, 2.039495], [2.834798, 0.137451, 6.112115], [0.02549, 3.003951, 6.105745]]}}], "superlattice": {"thicknesses_A": {"Ba₀.₅Sr₀.₅TiO₃": 21.4, "SrHf₀.₅Sn₀.₅O₃": 26.5}, "atoms_held": [1, 3, 6, 8, 11, 14, 17, 20, 23, 26, 29, 31, 34, 36, 39, 42, 45, 48, 51, 53, 56, 59, 63, 66, 70, 73, 76, 79, 82, 85, 89, 92, 95, 98, 102, 105, 108, 111, 115, 118], "structure_before_relaxing_A": {"symbols": ["O", "O", "O", "O", "O", "O", "O", "O", "O", "O", "O", "O", "O", "O", "O", "O", "O", "O", "O", "O", "O", "O", "O", "O", "O", "O", "O", "O", "O", "O", "O", "O", "O", "Ti", "Ti", "Ti", "Ti", "Ti", "Ti", "Ti", "Ti", "Ti", "Ti", "Ti", "Ba", "Ba", "Ba", "Sr", "Sr", "Sr", "Ba", "Ba", "Sr", "Sr", "Sr", "O", "O", "O", "O", "O", "O", "O", "O", "O", "O", "O", "O", "O", "O", "O", "O", "O", "O", "O", "O", "O", "O", "O", "O", "O", "O", "O", "O", "O", "O", "O", "O", "O", "O", "O", "O", "O", "O", "O", "Hf", "Hf", "Hf", "Sn", "Sn", "Sn", "Sn", "Sn", "Sn", "Sn", "Hf", "Hf", "Hf", "Sr", "Sr", "Sr", "Sr", "Sr", "Sr", "Sr", "Sr", "Sr", "Sr", "Sr", "Sr", "Sr"], "cell": [[5.733, 0.0, 0.0], [0.0, 5.733, 0.0], [-0.013458, 0.0, 47.842404]], "positions": [[1.396946, 1.456095, 47.840949], [1.410404, 1.456095, 7.76959], [1.410404, 1.456095, 15.540635], [4.323067, 1.456529, 7.772985], [4.323067, 1.456529, 15.54403], [1.396475, 4.276471, 47.840465], [1.409933, 4.276471, 7.769106], [1.409933, 4.276471, 15.540151], [4.322596, 4.276905, 7.772501], [4.322596, 4.276905, 15.543546], [0.00239, 5.73294, 1.942761], [0.00239, 5.73294, 9.713806], [0.00239, 5.73294, 17.484851], [2.863682, 2.86683, 1.942761], [2.863682, 2.86683, 9.713806], [2.863682, 2.86683, 17.484851], [1.410404, 1.456095, 3.886979], [1.410404, 1.456095, 11.658024], [1.410404, 1.456095, 19.429069], [4.323067, 1.456529, 3.883583], [4.323067, 1.456529, 11.654628], [4.323067, 1.456529, 19.425673], [1.409933, 4.276471, 3.887462], [1.409933, 4.276471, 11.658507], [1.409933, 4.276471, 19.429552], [4.322596, 4.276905, 3.884067], [4.322596, 4.276905, 11.655112], [4.322596, 4.276905, 19.426157], [5.73061, 6e-05, 5.828284], [-0.00239, 6e-05, 13.599329], [2.869318, 2.86617, 5.828284], [2.869318, 2.86617, 13.599329], [2.869318, 2.86617, 21.370374], [-0.0, -0.0, -0.0], [-0.0, -0.0, 7.771045], [-0.0, -0.0, 15.54209], [2.8665, 2.8665, 7.771045], [2.8665, 2.8665, 15.54209], [-0.0, -0.0, 3.885523], [-0.0, -0.0, 11.656568], [-0.0, -0.0, 19.427613], [2.8665, 2.8665, 3.885523], [2.8665, 2.8665, 11.656568], [2.8665, 2.8665, 19.427613], [2.866439, 5.73296, 1.942761], [2.866439, 5.73296, 9.713806], [2.866439, 5.73296, 17.484851], [0.000889, 2.867029, 1.942761], [0.000889, 2.867029, 9.713806], [0.000889, 2.867029, 17.484851], [2.866561, 4e-05, 5.828284], [2.866561, 4e-05, 13.599329], [-0.000889, 2.865971, 5.828284], [-0.000889, 2.865971, 13.599329], [-0.000889, 2.865971, 21.370374], [1.256494, 1.618876, 23.127936], [1.252353, 1.618876, 31.273176], [1.248212, 1.618876, 39.418416], [4.110715, 1.255698, 23.681159], [4.106574, 1.255698, 31.826399], [4.102433, 1.255698, 39.971639], [4.11175, 1.255698, 0.274475], [1.620215, 4.477302, 23.132209], [1.616074, 4.477302, 31.277449], [1.611933, 4.477302, 39.422689], [4.474435, 4.114124, 23.685432], [4.470294, 4.114124, 31.830672], [4.466153, 4.114124, 39.975912], [4.47547, 4.114124, 0.278748], [0.367604, 0.070468, 25.448523], [0.363463, 0.070468, 33.593763], [0.359322, 0.070468, 41.739003], [2.494756, 2.936968, 25.437465], [2.490615, 2.936968, 33.582705], [2.486474, 2.936968, 41.727945], [1.242144, 1.610802, 27.753779], [1.238003, 1.610802, 35.899019], [1.233862, 1.610802, 44.044259], [4.120924, 1.247624, 27.200556], [4.116783, 1.247624, 35.345796], [4.112642, 1.247624, 43.491036], [1.605865, 4.485376, 27.758052], [1.601724, 4.485376, 35.903292], [1.597583, 4.485376, 44.048532], [4.484645, 4.122198, 27.204829], [4.480504, 4.122198, 35.350069], [4.476363, 4.122198, 43.495309], [5.363326, 5.662532, 21.364845], [5.359185, 5.662532, 29.510085], [5.355044, 5.662532, 37.655325], [5.350903, 5.662532, 45.800565], [3.232033, 2.796032, 29.521143], [3.227892, 2.796032, 37.666383], [3.223751, 2.796032, 45.811623], [-0.001035, -0.0, 23.406684], [-0.005176, -0.0, 31.551924], [-0.009317, -0.0, 39.697164], [2.865465, 2.8665, 23.406684], [2.861324, 2.8665, 31.551924], [2.857183, 2.8665, 39.697164], [2.8665, 2.8665, -0.0], [-0.003106, -0.0, 27.479304], [-0.007247, -0.0, 35.624544], [-0.011388, -0.0, 43.769784], [2.863394, 2.8665, 27.479304], [2.859253, 2.8665, 35.624544], [2.855112, 2.8665, 43.769784], [2.893026, 5.595549, 25.439809], [2.888885, 5.595549, 33.585049], [2.884744, 5.595549, 41.730289], [5.702333, 2.729049, 25.446179], [5.698192, 2.729049, 33.591419], [5.694051, 2.729049, 41.736659], [2.837904, 0.137451, 21.373559], [2.833763, 0.137451, 29.518799], [2.829622, 0.137451, 37.664039], [2.825481, 0.137451, 45.809279], [0.024455, 3.003951, 29.512429], [0.020314, 3.003951, 37.657669], [0.016173, 3.003951, 45.802909]]}, "structure_after_relaxing_A": {"symbols": ["O", "O", "O", "O", "O", "O", "O", "O", "O", "O", "O", "O", "O", "O", "O", "O", "O", "O", "O", "O", "O", "O", "O", "O", "O", "O", "O", "O", "O", "O", "O", "O", "O", "Ti", "Ti", "Ti", "Ti", "Ti", "Ti", "Ti", "Ti", "Ti", "Ti", "Ti", "Ba", "Ba", "Ba", "Sr", "Sr", "Sr", "Ba", "Ba", "Sr", "Sr", "Sr", "O", "O", "O", "O", "O", "O", "O", "O", "O", "O", "O", "O", "O", "O", "O", "O", "O", "O", "O", "O", "O", "O", "O", "O", "O", "O", "O", "O", "O", "O", "O", "O", "O", "O", "O", "O", "O", "O", "O", "Hf", "Hf", "Hf", "Sn", "Sn", "Sn", "Sn", "Sn", "Sn", "Sn", "Hf", "Hf", "Hf", "Sr", "Sr", "Sr", "Sr", "Sr", "Sr", "Sr", "Sr", "Sr", "Sr", "Sr", "Sr", "Sr"], "cell": [[5.733, 0.0, 0.0], [0.0, 5.733, 0.0], [-0.013458, 0.0, 47.842404]], "positions": [[1.41639, 1.385931, 47.62909], [1.410404, 1.456095, 7.76959], [1.349505, 1.424374, 15.531604], [4.323067, 1.456529, 7.772985], [4.268641, 1.491052, 15.575352], [1.397993, 4.323697, 47.628234], [1.409933, 4.276471, 7.769106], [1.351564, 4.310063, 15.526143], [4.322596, 4.276905, 7.772501], [4.268799, 4.24444, 15.571613], [0.098404, 5.680761, 1.929891], [0.00239, 5.73294, 9.713806], [0.017293, 5.722354, 17.499428], [2.719121, 2.839037, 1.964583], [2.863682, 2.86683, 9.713806], [2.721534, 2.872195, 17.491095], [1.377514, 1.412569, 3.92796], [1.410404, 1.456095, 11.658024], [1.388884, 1.400963, 19.538469], [4.353725, 1.405903, 3.839927], [4.323067, 1.456529, 11.654628], [4.302598, 1.500657, 19.344191], [1.435181, 4.227879, 3.936929], [1.409933, 4.276471, 11.658507], [1.378309, 4.332629, 19.545943], [4.27477, 4.215182, 3.843892], [4.322596, 4.276905, 11.655112], [4.266642, 4.266423, 19.371222], [5.707971, -0.042601, 5.830897], [-0.00239, 6e-05, 13.599329], [2.89385, 2.844231, 5.833931], [2.869318, 2.86617, 13.599329], [3.045562, 2.81342, 21.354158], [-0.022284, 0.033875, -0.078029], [0.0, 0.0, 7.771045], [0.146794, 0.00013, 15.552623], [2.8665, 2.8665, 7.771045], [3.017525, 2.868637, 15.557833], [0.009756, 0.170689, 3.863928], [0.0, 0.0, 11.656568], [0.144587, 0.01366, 19.453099], [2.845767, 3.014334, 3.89735], [2.8665, 2.8665, 11.656568], [3.058895, 2.875959, 19.43776], [2.862876, 5.771146, 1.931109], [2.866439, 5.73296, 9.713806], [2.931021, 5.737663, 17.490429], [0.004386, 2.975177, 1.975418], [0.000889, 2.867029, 9.713806], [0.128918, 2.874222, 17.475536], [2.869932, 0.035414, 5.842581], [2.866561, 4e-05, 13.599329], [-0.012367, 2.938317, 5.860517], [-0.000889, 2.865971, 13.599329], [0.053293, 2.916803, 21.303429], [1.193629, 1.666684, 23.205338], [1.252353, 1.618876, 31.273176], [1.244376, 1.620415, 39.424846], [4.067283, 1.212533, 23.604556], [4.106574, 1.255698, 31.826399], [4.096184, 1.246809, 39.968377], [4.40345, 1.445897, 0.078036], [1.666867, 4.524592, 23.170924], [1.616074, 4.477302, 31.277449], [1.616793, 4.47926, 39.427078], [4.502765, 4.071273, 23.589426], [4.470294, 4.114124, 31.830672], [4.473182, 4.104242, 39.972156], [4.356895, 4.332143, 0.060542], [0.328823, 0.050495, 25.44664], [0.363463, 0.070468, 33.593763], [0.339935, 0.061531, 41.742099], [2.527989, 2.94104, 25.43479], [2.490615, 2.936968, 33.582705], [2.505066, 2.933545, 41.723318], [1.23246, 1.614642, 27.733569], [1.238003, 1.610802, 35.899019], [1.195357, 1.642203, 44.007441], [4.107648, 1.233843, 27.203845], [4.116783, 1.247624, 35.345796], [4.088962, 1.210797, 43.535669], [1.610871, 4.489456, 27.748416], [1.601724, 4.485376, 35.903292], [1.634932, 4.514438, 44.017987], [4.49361, 4.107329, 27.216078], [4.480504, 4.122198, 35.350069], [4.500293, 4.096438, 43.553131], [5.482667, 5.718986, 21.341013], [5.36166, 5.663607, 29.510177], [5.355044, 5.662532, 37.655325], [5.454789, 5.707027, 45.840335], [3.227551, 2.792135, 29.520755], [3.227892, 2.796032, 37.666383], [3.147298, 2.810597, 45.791881], [0.015307, -0.012386, 23.400912], [-0.005176, 0.0, 31.551924], [-0.011404, -0.002615, 39.699137], [2.848701, 2.855352, 23.402626], [2.861324, 2.8665, 31.551924], [2.859598, 2.863933, 39.69342], [2.882428, 2.881768, -0.056189], [-0.009224, -0.003968, 27.479979], [-0.007247, 0.0, 35.624544], [0.000106, -0.009478, 43.780605], [2.866062, 2.864718, 27.479653], [2.859253, 2.8665, 35.624544], [2.842119, 2.849793, 43.759384], [2.880811, 5.595425, 25.425768], [2.888885, 5.595549, 33.585049], [2.881135, 5.587915, 41.738002], [5.705363, 2.725403, 25.428598], [5.698192, 2.729049, 33.591419], [5.696577, 2.724859, 41.749854], [2.925415, 0.052052, 21.318104], [2.832979, 0.136425, 29.51664], [2.829622, 0.137451, 37.664039], [2.853039, 0.04833, 45.848477], [0.024108, 3.002256, 29.5087], [0.020314, 3.003951, 37.657669], [-0.009176, 2.936999, 45.87669]]}}, "run_times": ["r²SCAN relaxation of a strained layer in the DFT code, 4 runs (20 atoms): 30 to 63 s each on 16 vCPUs (AMD EPYC, Intel Xeon).", "r²SCAN bands and permittivity of a strained layer in the DFT code, 2 runs (20 atoms): 80 to 140 s each on 16 vCPUs (AMD EPYC, Intel Xeon).", "r²SCAN, HSE06, dielectric-dependent hybrid and spin–orbit levels of a strained layer in the DFT code, 2 runs (20 atoms): 180 to 321 s each on 16 vCPUs (AMD EPYC, Intel Xeon).", "r²SCAN relaxation of the superlattice (120 atoms): 237 s on 16 vCPUs (AMD EPYC)."]}